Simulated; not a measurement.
{"formula": "InGaO3", "space_group": "P6_3/mmc", "property": "relaxed structure and ground state", "method": {"name": "BEEF-vdW", "program": "VASP 6.6.1", "in_general": "The crystal is relaxed with density functional theory in VASP, a plane-wave PAW code, using BEEF-vdW, a nonlocal van der Waals functional that was trained on molecules, solids and surfaces, with spin. DFT starts from a learned potential's guess (PET-MAD or PET-OMat) where that lies near the starting structure, and from the starting structure too where the guess goes far. A few collinear magnetic orders are tried wherever a moment survives, and the relaxation keeps the starting symmetry unless such an order lowers it. All this is at 0 K, for perfectly ordered crystals, without zero-point energy, spin–orbit coupling or a Hubbard U. VASP gives the energies, forces and stresses, and our own optimiser moves the atoms and the cell, with the stress corrected for the finite cutoff."}, "structure": {"cell": {"a": 3.376, "c": 12.262}, "sites": [["In", "2a", 0, 0, 0], ["Ga", "2c", "1/3", "2/3", 0.25], ["O", "2b", 0, 0, 0.25], ["O", "4f", "1/3", "2/3", 0.0872]], "relaxed_in": "BEEF-vdW", "starting_structure": "a measured one from the Crystallography Open Database", "before_relaxation": {"space_group": "P6_3/mmc", "cell": {"a": 3.31, "c": 12.039}, "sites": [["In", "2a", 0, 0, 0], ["Ga", "2c", "1/3", "2/3", 0.25], ["O", "2b", 0, 0, 0.25], ["O", "4f", "1/3", "2/3", 0.0861]]}}, "values": {"volume_Å3_per_atom": 12.1, "density_g_per_cm3": 6.38, "formation_energy_eV_per_atom": -1.695, "band_gap_eV": 1.33, "least_direct_gap_eV": 1.53, "magnetic_order": "none"}, "measured": ["Measured at an unlisted temperature: a = 3.310 Å and c = 12.039 Å (Shannon and Prewitt, Journal of Inorganic and Nuclear Chemistry 30, 1389, 1968; COD 4031807). The relaxed volume is 6.0% larger. In the measured cell, the relaxed fractional coordinates put every atom within 0.02 Å of its measured place."], "notes_on_the_results": {"notes": ["Relaxed InGaO₃: space group P6_3/mmc, 10 atoms in the primitive cell, 12.10 Å³ per atom, 6.38 g/cm³", "Neighbours: In has 6 O at 2.22 Å [InO₆ octahedron, angles 81 to 99°]. Ga has 5 O (3 at 1.95 and 2 at 2.00 Å) [GaO₅ trigonal bipyramid]. O1 has 3 Ga at 1.95 Å. O2 has 1 Ga at 2.00 Å and 3 In at 2.22 Å. The shortest In–In distance is 3.38 Å, Ga–Ga 3.38 Å and In–Ga 3.63 Å.", "Formation energy: −1.695 eV per atom, from tetragonal In (space group I4/mmm), α-Ga (space group Cmce) and O₂ molecules.", "Magnetism: no moments survive from a start with parallel spins.", "Band gap (BEEF-vdW): 1.33 eV, indirect, from a point near k = (0.25, 0, 0) to Γ. The least direct gap is 1.53 eV, at Γ. Here k is in the reciprocal axes of the conventional cell."]}, "run_times": {"this_calculation": ["VASP, BEEF-vdW single point, 2 runs (10 atoms): 45 s (243 k-points) and 53 s (72 k-points, spin-polarised, light settings) on 16 vCPUs (AMD EPYC).", "The learned potential PET-OMat, finite-difference Hessian to precondition DFT's relaxation (10 atoms): 8 s on 4 vCPUs (Intel Xeon).", "VASP, BEEF-vdW relaxation (10 atoms, 72 k-points, 3 steps): 92 s on 16 vCPUs (AMD EPYC).", "VASP, BEEF-vdW single point with band energies (10 atoms, 98 k-points, bands at 71 k-points): 69 s on 16 vCPUs (AMD EPYC).", "Together these used 70 vCPU-minutes."]}}